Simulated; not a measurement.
{"formula": "CrS6F2", "space_group": "C2/m", "property": "altermagnetism and spin splitting", "method": {"name": "r²SCAN+rVV10", "program": "dft", "known_error": "Its classing of a given order agreed with a second analysis for all 137 antiferromagnets in our tests, so it is as sure as the calculated order and structure."}, "notes": ["The remaining notes are on the crystal's structure and ground state.", "Without a U, the gap in r²SCAN+rVV10 of a compound with moments on an open d shell can be several times too narrow.", "r²SCAN+rVV10 can choose the wrong magnetic order, or give one to a crystal that really has none."], "values": {"is_altermagnet": false, "largest_spin_moment_within_a_sphere_μB": 3.12}, "structure": {"cell": {"a": 9.183, "b": 10.55, "c": 3.444, "beta": 87.29}, "sites": [["Cr", "2a", 0, 0, 0], ["S", "4i", 0.2965, 0, 0.8929], ["S", "8j", 0.1022, 0.3439, 0.8658], ["F", "4h", 0, 0.1114, 0.5]], "relaxed_in": "r²SCAN+rVV10", "starting_structure": "a calculated one from the Alexandria database"}, "ground_state": {"method": "r²SCAN+rVV10", "program": "dft", "energy_above_hull_meV_per_atom": 314, "magnetic_order": "antiferromagnetic"}, "notes_on_the_results": {"notes": ["In the calculated order, spins are opposed in all of the Cr–Cr pairs at 3.44 Å. The real crystal's pattern can be another.", "It isn't an altermagnet, since a translation takes one spin's atoms to the other's, which makes the two spins' bands the same at every k-point. None of the orders that were searched is one."]}}